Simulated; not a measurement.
{"formula": "Ga3AlAs4", "space_group": "P-43m", "property": "Seebeck coefficient against doping and temperature", "of": {"carriers": "holes"}, "method": {"name": "Boltzmann equation at a constant relaxation time, on HSE06's bands with spin–orbit coupling, as our own script fitted them to its levels and r²SCAN's", "program": "The DFT code and BoltzTraP2 26.3.1"}, "notes": ["BoltzTraP2 interpolated the bands from 130 k-points that symmetry leaves distinct, and misses further points near the edges by about 2 meV.", "Each mass is that of one parabolic band with as many holes and the same conductivity or Seebeck coefficient.", "While one sign of carrier conducts, the coefficient depends on how the relaxation time changes with energy, and not on its length. The second set of values has scattering in proportion to the density of states, which in doped crystals missed measurements by more, nearly always falling short, and sometimes had the wrong sign.", "Doping only moves the Fermi level in the static crystal's bands, which is crude at 10²¹ per cm³. Phonon drag and polarons are left out, and whether the crystal can be so doped or so heated isn't calculated.", "The remaining notes are on the crystal's structure and ground state.", "The gap in r²SCAN is typically 20 to 30% too narrow, by our tests."], "caution": "Some of these results are doubtful; see the notes after them.", "structure": {"cell": {"a": 5.671}, "sites": [["Ga", "3c", 0, 0.5, 0.5], ["Al", "1a", 0, 0, 0], ["As", "4e", 0.2498, 0.2498, 0.2498]], "relaxed_in": "r²SCAN", "starting_structure": "an ordered model of a disordered alloy, made by putting other elements into a structure from the Materials Project or the Crystallography Open Database and relaxing it with the learned potential PET-OMat"}, "values": {"net_doping_per_cm3": [1e+18, 1e+19, 1e+20, 1e+21], "seebeck_coefficient_microvolt_per_K": {"300 K": [449, 257, 105, 39], "600 K": [561, 365, 188, 76], "900 K": [633, 436, 249, 109]}, "seebeck_coefficient_with_scattering_by_density_of_states_microvolt_per_K": {"300 K": [384, 196, 57, 19], "600 K": [484, 289, 118, 38], "900 K": [548, 352, 170, 58]}, "conductivity_over_relaxation_time_1e18_per_ohm_m_s": {"300 K": [0.064, 0.63, 5.9, 52], "600 K": [0.059, 0.59, 5.7, 52], "900 K": [0.056, 0.56, 5.5, 52]}, "undoped_seebeck_coefficient_microvolt_per_K": {"900 K": -458}, "undoped_seebeck_coefficient_with_scattering_by_density_of_states_microvolt_per_K": {"900 K": -814}, "undoped_conductivity_over_relaxation_time_1e18_per_ohm_m_s": {"900 K": 0.00032}, "undoped_carriers_of_each_sign_per_cm3": {"900 K": 1600000000000000.0}, "fermi_level_below_the_valence_band_top_eV": {"300 K": [-0.07, 0.0, 0.1, 0.36], "600 K": [-0.2, -0.08, 0.07, 0.35], "900 K": [-0.36, -0.17, 0.02, 0.33]}, "conductivity_mass_in_electron_masses": {"300 K": [0.44, 0.44, 0.48, 0.54], "600 K": [0.48, 0.48, 0.5, 0.54], "900 K": [0.5, 0.5, 0.51, 0.54]}, "seebeck_mass_in_electron_masses": {"300 K": [0.71, 0.72, 0.83, 1.3], "600 K": [0.84, 0.85, 0.93, 1.3], "900 K": [0.98, 0.99, 1.0, 1.3]}, "highest_power_factor_over_relaxation_time_1e10_W_per_m_K2_s": {"300 K": 8.1, "600 K": 30, "900 K": 61}, "doping_at_that_power_factor_per_cm3": {"300 K": 1e+21, "600 K": 1e+21, "900 K": 1e+21}, "seebeck_coefficient_at_that_power_factor_microvolt_per_K": {"300 K": 39, "600 K": 76, "900 K": 109}, "with_a_coefficient_of_at_least_100_microvolt_per_K": {"highest_power_factor_over_relaxation_time_1e10_W_per_m_K2_s": {"300 K": 6.6, "600 K": 28}, "doping_at_that_power_factor_per_cm3": {"300 K": 1e+20, "600 K": 5e+20}, "seebeck_coefficient_at_that_power_factor_microvolt_per_K": {"300 K": 100, "600 K": 100}}, "gap_of_these_bands_eV": 1.56}, "ground_state": {"method": "r²SCAN", "program": "dft", "energy_above_hull_meV_per_atom": 3, "magnetic_order": "none"}, "notes_on_the_results": {"notes": ["The bands are r²SCAN's, corrected by a fit to HSE06's own levels at 34 k-points. Near the edges the fit misses a point that is left out of it by about 2 meV, on average.", "The bands have a gap of 1.56 eV, against a gap of 1.20 eV in r²SCAN with spin–orbit coupling.", "Within 0.3 eV of their top, the valence bands have maxima at Γ (one valley, shared by 2 bands).", "The undoped values hang on the gap, and the coefficient above all on the assumption that electrons and holes have the same relaxation time. At 900 K they hold only for a perfect crystal, since a real one's defects can outnumber so few carriers. At 900 K the coefficient can be tens of μV/K off, since the sums count no state over 18 kT from the Fermi level. At 300 and 600 K the gap is too wide for the sums to give them.", "The highest power factor is sought among the dopings of 10¹⁷ to 10²¹ per cm³ that give the coefficient the carriers' own sign, and leave the Fermi level within 0.5 eV of the gap. At 300, 600 and 900 K it is still rising at one of those limits. At 300 and 600 K its coefficient is under 100 μV/K in size, so the carriers' own conduction of heat would leave a poor thermoelectric."], "on_the_method": {"known_error": "In our only tests with gaps over 1 eV in r²SCAN, on three oxides and TiCoSb, whose gaps reach 2.2 eV, it fell short of all 14 measured coefficients, typically by a third."}}, "run_times": {"this_property": ["r²SCAN+SOC single point with band energies, 3 runs (8 atoms, 54 k-points): from 19 s (bands at 4 k-points) to 28 s (bands at 19 k-points) on 4 vCPUs, summing to 68 s.", "r²SCAN+SOC single point with band energies, 2 runs (8 atoms, 54 k-points): 19 s (bands at 71 k-points) and 22 s (bands at 64 k-points) on 16 vCPUs (AMD EPYC).", "Gaussian-process model of a hybrid's correction to the bands, 3 runs: 1 to 2 s each on 4 vCPUs (AMD EPYC), summing to 5 s.", "HSE06+SOC single point with band energies, 2 runs (8 atoms, 3×3×3 k-mesh, light settings): 1.9 min (bands at 12 k-points) and 2.6 min (bands at 18 k-points) on 16 vCPUs (AMD EPYC).", "BoltzTraP2, band interpolation and Boltzmann transport (8 atoms, 20 bands, 130 irreducible k-points): 9 s on 4 vCPUs (AMD EPYC).", "BoltzTraP2, band interpolation and search for valleys (8 atoms, 20 bands, 130 irreducible k-points): 9 s on 4 vCPUs (AMD EPYC).", "Together these used 90 vCPU-minutes."]}}